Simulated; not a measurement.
{"formula": "RhSbO4", "space_group": "Imma", "property": "spin–orbit splittings at the band edges", "method": {"name": "r²SCAN with spin–orbit coupling", "program": "dft", "known_error": "In our tests on 11 semiconductors with no atom heavier than tellurium, r²SCAN's split-off energies were typically 5% under the measured ones (in Carrier and Wei, arXiv:cond-mat/0403409), while its gaps are usually too narrow, and its spin splittings have had only one test against measurement (Sakano et al., arXiv:1205.3005)."}, "notes": ["The bands, and so the gap, were made self-consistent with spin–orbit coupling, with no atom moved.", "The crystal has an inversion, which with time reversal keeps every level twofold, so no band's spins are split.", "Coordinates of k are in the reciprocal axes of the conventional cell.", "The remaining notes are on the crystal's structure and ground state.", "In our tests on compounds of Rh, Ir, Pd, Pt or Au with oxygen or a halogen, the gap in r²SCAN was typically 30 to 50% narrower than HSE06's, which may itself be too wide."], "caution": "The crystal's structure or ground state is in some doubt; see the notes after the results.", "structure": {"cell": {"a": 6.128, "b": 6.23, "c": 8.591}, "sites": [["Rh", "4c", 0.25, 0.25, 0.25], ["Sb", "4a", 0, 0, 0], ["O", "8h", 0, 0.0348, 0.23], ["O", "8i", 0.2193, 0.25, 0.0111]], "relaxed_in": "r²SCAN", "starting_structure": "a calculated one from the Alexandria database"}, "values": {"r²SCAN_gap_without_the_coupling_eV": 1.85, "r²SCAN_gap_with_the_coupling_eV": 1.85, "valence_top_at": "zone-boundary point k = (0.5, 0.5, 0.5)", "conduction_bottom_at": "zone-boundary point k = (0, 0, 1)", "valence_spin_splitting_meV": 0, "valence_spin_splitting_coefficient_α_eV_Å": 0, "conduction_spin_splitting_meV": 0, "conduction_spin_splitting_coefficient_α_eV_Å": 0}, "ground_state": {"method": "r²SCAN", "program": "dft", "energy_above_hull_meV_per_atom": 146, "magnetic_order": "none"}, "notes_on_the_results": {"notes": ["Without the coupling, neither edge is a threefold level that lies clear of the other bands, so no split-off energy is given.", "The remaining notes are on the crystal's structure and ground state.", "The crystal lies 146 meV per atom above another structure of this formula, one from the Materials Project in space group I4_1md."]}, "run_times": {"this_property": ["r²SCAN+SOC single point with band energies (12 atoms, 4×4×4 k-mesh, with a search for the band edges over many further k-points): 8 s on 16 vCPUs (AMD EPYC)."]}}